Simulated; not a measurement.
{"step": "MoCp2Cl2* → Mo(cyclo[CCHCHCHCH])CpCl2* + H*", "covered_by": "NH*, 16 in the cell, or 9.1 a nm²", "abbreviations": {"Cp": "cyclopentadienyl, C5H5"}, "face": "Mo(110)", "about": "Part of a network of reactions for the thermal atomic layer deposition of Mo on itself. The slab was cut from the crystal at rev-vdW-DF2's lattice (a = 3.149 Å), and is 6.7 Å thick, with its lowest 50% of atoms held. In rev-vdW-DF2's tests of this slab with Cl, CO and an adatom, a finer k-mesh than the energies' moved an energy of adsorption by up to 0.03 eV (1.5%), a wider cell (where the site was the same) by 0.02 eV (0.8%), and more held layers by 0.02 eV (0.9%), where the percentages are of those energies' mean size. ", "method": "Plane-wave PAW DFT in our DFT code. rev-vdW-DF2 made the structures and vibrations, from starts that learned potentials proposed, and r²SCAN+rVV10, optB88-vdW and RPBE are single points on those structures. optB88-vdW is close kin to rev-vdW-DF2, so their agreement shows little. RPBE has no dispersion, so it binds large fragments too weakly, to the slab and to each other. A star marks what is adsorbed. Energies are electronic, with no zero-point energy unless they say so. PET-MAD ran with D3 dispersion. The slab is Mo100, with its lowest 50 atoms held, in a cell of 1.75 nm² by 27.5 Å, with a dipole correction. Its k-mesh is 2×2 shifted for structures and 3×3 for energies, which are extrapolated from a Gaussian smearing of 0.2 eV. Each energy had a search for lower electronic states. rev-vdW-DF2's also tested for a magnet, and the other methods have spin only where it found one. In a bond or a structure the slab's atoms are marked (s) and the layer's (l), and z is from the slab's highest atom under the layer alone. Atoms count as bonded within 1.22 times the sum of their covalent radii plus 0.1 Å, and hollows of different stacking aren't told apart. Wavenumbers are with the slab held still, so by the reduced mass the stretch of a bond to one of its atoms is too low, by up to about half where that atom is much the lighter. The layer is held still too, so the stretch of a heavy atom's bond to one of its light atoms can be several times too low. The layer's copies are spectators, and whatever the equation names is added to them. Every structure has that same count, which stay whole on the slab but are arranged anew, and its energy is taken against the layer alone, as its own search arranged it, which needn't be the lowest way. What is added can squeeze the spectators into the rest of a small cell, which can cost more than on a wide face at this coverage. Only a metal atom that is added, bare or in a complex, may bond to spectators, and not if one of its ligands is their like. Any other bond to one counts as another species, and so as another step. Whether such a layer would form, or last at a process's temperature, isn't tested here. Each reactant and product is at its lowest found, in a cell of its own with the whole layer. But MoCp2Cl2* was sought by landing the free molecule, so a lower form may lie behind a barrier. A path may pass through such a form, and the values still count from the given one.", "the_layer_alone_in_rev-vdW-DF2": {"copies_by_their_bonds": {"N to 3 Mo": 11, "N to 4 Mo": 5}}, "search": "The learned potential PET-MAD began 18 scans and 40 guesses with the bonds half made, tried tops in 64 further arrangements of the spectators, and refined the lowest. DFT tried 1 of its lowest paths, and a lower one may exist. Moves between sites, of the spectators too, are taken to be faster than the step.", "known_errors": ["Against 15 barriers of small molecules on Ru, Rh, Ir and NiAl, derived from measurements (three are those of functionals that match molecular beams, one of them RPBE), the mean absolute error was 0.41 eV (46% of the mean size) in rev-vdW-DF2, 0.50 (55%) in r²SCAN+rVV10, 0.35 (39%) in optB88-vdW and 0.16 (18%) in RPBE. On average rev-vdW-DF2 put the 7 from the gas 0.56 eV (77%) too low, the 5 splittings on the surface 0.29 eV (31%) too low and the 3 recombinations 0.28 eV (22%) too high. In rev-vdW-DF2, 29 differences between them of over 0.2 eV (0.87 on average) were 58% off, and 86% had the right sign. So rev-vdW-DF2 missed our pass mark (0.2 eV and 25%, with differences under 50% off and 85% right in sign). RPBE met it. Trends between faces are barely tested. No measured case had a halogen, a precursor or a large ligand, or was on Mo or a silicide.", "In all 26 whole reactions that were checked against tabulated enthalpies (of metal halides, carbonyls and RuO₄), all four methods put the way from the gaseous precursor to the film too far uphill, by a mean 1.6 to 1.9 eV a molecule (47% to 57% of the mean size). Their spread doesn't show this error, and how it's shared among the steps is unknown.", "That check is of clean faces. Among spectators only two values were checked, water's binding among O on Ru and CO's barrier to burning among O on Rh (with 0.44 of a layer, against the measured 0.5), and the mean absolute error was 0.18 eV (20% of the mean size) in rev-vdW-DF2, 0.33 (37%) in r²SCAN+rVV10, 0.18 (21%) in optB88-vdW and 0.27 (30%) in RPBE. These are too few for a pass.", "A lower arrangement may exist. A fragment that is no step's reactant has seldom had such a start.", "Of 161 random states and tops on covered faces, a search twice as long from another seed found one lower by over 0.1 eV for 29 (18%), by 1.12 eV at most, and only a higher one for 25. It found one for 1 of the 2 that had none.", "In 14 random cases with no spin in the narrower cells, VASP's r²SCAN+rVV10 gave the saddles' heights over their two ends within 0.008 eV of this program's on average (1.0% of their mean size), and 0.04 eV at worst."], "outcome": "The top is a saddle that was converged on DFT's forces, with a negative curvature along its mode. DFT relaxations from its two sides gave the structures before and after it. Those could stop at 0.05 eV/Å, so either may be a shelf and no true minimum.", "top_above_the_reactants_eV": {"covered": {"rev-vdW-DF2": 0.28, "r²SCAN+rVV10": 0.29, "optB88-vdW": 0.67, "RPBE": 1.63, "range": "1.35 eV, 188% of their mean size (0.39 eV without RPBE)"}, "clean": {"rev-vdW-DF2": 0.02, "r²SCAN+rVV10": 0.02, "optB88-vdW": 0.03, "RPBE": 0.03}}, "top_above_the_free_molecule_eV": {"covered": {"r²SCAN+rVV10": -1.64, "optB88-vdW": -0.99, "RPBE": 1.98, "signs": "differ, but only by RPBE's"}, "clean": {"rev-vdW-DF2": -3.26, "r²SCAN+rVV10": -3.59, "optB88-vdW": -3.06, "RPBE": -0.89}}, "rise_of_the_top_from_the_clean_face_eV": {"rev-vdW-DF2": 1.99, "r²SCAN+rVV10": 1.94, "optB88-vdW": 2.07, "RPBE": 2.87, "range": "0.93 eV, 42% of their mean size (0.13 eV without RPBE)", "signs": "agree"}, "rates": {"about": "By transition-state theory, at kT/h over the highest in free energy of the top and the two sides, with no tunnelling, diffusion or count of equivalent paths. Where two fragments meet, a constant is per site, and is to be multiplied by both coverages. The adsorbate's atoms vibrate harmonically on a rigid slab, with imaginary modes and those under 50 cm⁻¹ raised to that, which understates the entropy of what is loosely bound. They leave out the layer's own vibrations and the entropy of its arrangements. The products apart have no energy here, so no rise to them is counted.", "°C": [200, 300, 400], "forward": {"rev-vdW-DF2_zero_point_change_to_the_top_eV": -0.17, "rev-vdW-DF2_prefactor_over_the_top_at_300_°C_per_s": "3.4e+11", "log10_rate_constant_per_s": {"rev-vdW-DF2": [10.4, 10.6, 10.8], "r²SCAN+rVV10": [10.3, 10.6, 10.7], "optB88-vdW": [6.2, 7.2, 7.8], "RPBE": [-4.0, -1.3, 0.6], "range": [14.4, 11.9, 10.2], "range_without_RPBE": [4.2, 3.4, 3.0]}}, "from_the_gas": {"about": "Of an ideal gas that is trapped at every collision, and then either leaves or takes this step, on 15 sites a nm². It assumes a free way to where the path begins, which may be a ready hole in the layer, so the real chance may be orders of magnitude lower.", "collisions_per_site_and_s_at_10_Pa": [4700.0, 4300.0, 3900.0], "log10_chance_per_collision_if_the_way_in_is_free": {"rev-vdW-DF2": [0.0, 0.0, 0.0], "r²SCAN+rVV10": [0.0, 0.0, 0.0], "optB88-vdW": [0.0, 0.0, 0.0], "RPBE": [-24.9, -21.4, -19.0], "range": [24.9, 21.4, 19.0], "range_without_RPBE": [0.0, 0.0, 0.0]}}}, "in_rev-vdW-DF2": {"apart": {"MoCp2Cl2*": "Cl to 3 Mo; Cl to 2 Mo"}, "along_the_path": {"before": {"eV_against_the_top_on_the_structures_mesh": 0.0, "parting_C20–H21_Å": 1.27, "bonded": "Mo to 1 Mo; C to 2 Mo (×4); C to 1 Mo; H to 1 Mo; Cl to 2 Mo; Cl to 3 Mo"}, "top": {"eV_against_the_top_on_the_structures_mesh": 0.0, "parting_C20–H21_Å": 1.36, "bonded": "Mo to 1 Mo; C to 2 Mo (×4); C to 1 Mo; H to 1 Mo; Cl to 2 Mo; Cl to 3 Mo"}, "after": {"eV_against_the_top_on_the_structures_mesh": -0.3, "parting_C20–H21_Å": 2.11, "bonded": "Mo to 2 Mo; C to 2 Mo (×4); C to 1 Mo; H to 3 Mo; Cl to 2 Mo; Cl to 3 Mo"}}, "at_the_top": {"bonds_to_the_slab_Å": {"Mo1–Mo(s)": [3.39], "C12–Mo(s)": [2.33, 2.57], "C14–Mo(s)": [2.31, 2.53], "C16–Mo(s)": [2.38, 2.42], "C18–Mo(s)": [2.42, 2.49], "C20–Mo(s)": [2.27], "H21–Mo(s)": [1.97], "Cl22–Mo(s)": [2.58, 2.66], "Cl23–Mo(s)": [2.54, 2.85, 2.97]}, "own_bonds_Å": {"Mo1–C2": 2.33, "Mo1–C4": 2.29, "C2–C4": 1.42, "Mo1–C6": 2.22, "C4–C6": 1.44, "Mo1–C8": 2.21, "C6–C8": 1.44, "Mo1–C10": 2.28, "C2–C10": 1.43, "C8–C10": 1.44, "C12–C14": 1.45, "C14–C16": 1.51, "C16–C18": 1.5, "Mo1–C20": 2.17, "C12–C20": 1.45, "C18–C20": 1.47, "Mo1–H21": 1.98, "C20–H21": 1.36, "Mo1–Cl22": 2.38, "Mo1–Cl23": 2.59}, "bader_charge_e": -1.98, "bader_charges_e": {"Mo1": 1.18, "C2": -0.1, "C4": -0.14, "C6": -0.17, "C8": -0.14, "C10": -0.15, "C12": -0.24, "C14": -0.24, "C16": -0.28, "C18": -0.26, "C20": -0.36, "Cl22": -0.61, "Cl23": -0.64}, "work_function_eV": {"the_layer_alone": 3.08, "with_it": 3.14}, "wavenumbers_cm-1": "365i 38 65 72 83 114 116 129 154 167 178 202 215 219 297 316 324 343 347 367 395 432 564 568 573 602 703 726 740 746 767 775 792 813 816 833 836 861 874 889 914 937 967 976 1000 1026 1041 1053 1086 1168 1182 1231 1233 1269 1302 1319 1342 1354 1380 1402 2985 3040 3055 3096 3114 3121 3130 3135 3143", "to_the_nearest_spectators_Å": ["H13–N(l) 2.27", "H19–N(l) 2.64", "C14–N(l) 2.69"]}}, "notes": ["MoCp2Cl2* is bound differently on the clean face (Mo to 1 Mo; C to 2 Mo (×2); C to 1 Mo (×3); H to 1 Mo; Cl to 2 Mo; Cl to 1 Mo), so the two faces' values are of unlike states.", "In RPBE the reactant lies above the free molecule at this structure, so barriers and rates from that state mean little there."], "doubts": ["The barrier to getting through the layer from the gas has no estimate here, and may be what limits this step.", "Some of these results are doubtful; see the notes after them."], "notes_on_the_results": {"doubts": ["In rev-vdW-DF2 1 of 6 starts of MoCp2Cl2* didn't stay as they were. The lowest of those became MoH(cyclo[CCHCHCHCH])CpCl2*, 0.14 eV below the given state, which may be short-lived.", "In rev-vdW-DF2 1 of 5 starts of MoCp2Cl2* on the clean face didn't stay as they were. The lowest of those became Mo(cyclo[CCHCHCHCH])CpCl* + Cl* + H*, 3.15 eV below the given state, which may be short-lived.", "On PET-MAD 28 of 64 starts of MoCp2Cl2* on the clean face broke up, so it may split as it lands. Its state is only the lowest that stayed whole."]}, "run_times": ["a search for a fragment's layers with the learned potential PET-MAD (158 atoms): 1,638 s on 16 vCPUs (AMD EPYC).", "anneals by molecular dynamics, and relaxations with a learned potential, and not DFT (132 atoms): 91 s on one shared H100.", "relaxations with a learned potential, and not DFT (132 atoms): 2 s on one shared H100.", "rev-vdW-DF2 relaxation of a slab in our DFT code, 5 runs (132 atoms): 108 to 168 s each on 16 vCPUs (AMD EPYC).", "rev-vdW-DF2 single point on a slab in our DFT code, with a search for lower electronic states, 2 runs (132 atoms): 95 to 400 s each on 16 vCPUs (AMD EPYC).", "a search for a fragment's poses with the learned potential PET-MAD (123 atoms): 696 s on 16 vCPUs (AMD EPYC).", "a search for a step's saddles with the learned potential PET-MAD, 2 runs (123 to 155 atoms): 2,118 to 2,303 s each on 16 vCPUs (AMD EPYC).", "a search for a fragment's poses among spectators with the learned potential PET-MAD (155 atoms): 644 s on 16 vCPUs (AMD EPYC).", "rev-vdW-DF2 search for a saddle and its ends in our DFT code, with the learned potential PET-MAD choosing the steps (155 atoms): 1,534 s on 16 vCPUs (AMD EPYC).", "a run of our DFT code that needed more memory, 2 runs (132 to 155 atoms): 293 to 400 s each on 16 vCPUs (AMD EPYC).", "rev-vdW-DF2 single point on a slab in our DFT code, with a search for lower electronic states, 2 runs (132 to 155 atoms): 351 to 460 s each on 32 vCPUs (AMD EPYC, Intel Xeon).", "r²SCAN+rVV10 single point on a slab in our DFT code, with a search for lower electronic states, 2 runs (132 to 155 atoms): 609 to 908 s each on 16 vCPUs (AMD EPYC, Intel Xeon).", "optB88-vdW single point on a slab in our DFT code, with a search for lower electronic states, 2 runs (132 to 155 atoms): 160 to 213 s each on 16 vCPUs (AMD EPYC).", "RPBE single point on a slab in our DFT code, with a search for lower electronic states, 2 runs (132 to 155 atoms): 140 to 161 s each on 16 vCPUs (AMD EPYC, Intel Xeon).", "rev-vdW-DF2 force constants of an adsorbate by finite differences in our DFT code, 4 runs (155 atoms): 1,223 to 4,352 s each on 16 vCPUs (AMD EPYC, Intel Xeon)."]}